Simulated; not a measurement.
{"formula": "LaMg2Ni9", "space_group": "R-3m", "property": "barrier to an atom's migration", "of": {"atom": "Ni", "mechanism": "vacancy", "path": "the easiest"}, "method": {"name": "r²SCAN in a supercell, on paths from nudged elastic bands in the learned potential PET-OMat", "program": "The DFT code, with UPET 0.3.1 and ASE 3.30 for the paths", "known_error": ""}, "notes": ["The barrier is the least energy, above the lowest form of one isolated vacancy, at which the hops that were found join into an endless path. The energy to make the vacancy, its binding to other defects, and zero-point motion are left out.", "The supercell has 48 atoms and repeats every 9.6 Å, with the crystal's lattice held. The vacancy is neutral, since the crystal is a metal.", "Each energy has its own size correction, for the strain between the defect and its periodic copies, which the potential finds in a cell of 288 atoms.", "For such a defect a potential can be much farther from DFT than for a simple ion in a salt. PET-OMat takes no spins as input, and learned mostly from parallel ones.", "An element's sites are numbered in the order in which the structure lists them.", "The search follows a limited number of forms and hops, and can miss a lower path.", "Fixed settings of the search for hops, unless a run says otherwise: BFGS relaxes the defect's forms to 0.015 eV/Å or for 150 steps, whichever comes first. Each hop is first relaxed halfway along, in up to 5 of the roomiest ways past the atoms in between. Only hops that may bear on a barrier, and a few more, get a band, by one of those ways. Another way gets one only if its middle lies below that band's top, so a lower way can be missed. A band starts with 5 to 9 images between its ends, and has springs of 1 eV/Å² and the improved tangent. FIRE moves it to 0.3 eV/Å or for 25 steps, and then, with its top image climbing and looser limits for the others, to 0.04 eV/Å or for 80 steps. A band that passes a resting place is split there. A top image that hasn't settled is then moved on its own, by BFGS. A hop is given up if its ends relax to other places, if over 0.12 eV/Å is left on its top image, or if an atom jumps over 2.2 Å between images. In a larger cell BFGS relaxes each form and saddle to 0.01 eV/Å or for 110 steps, with a saddle kept from moving along its unstable mode, or along its band if none is found. It counts as lost there if its fastest atom's distance to one of its 4 nearest neighbours changes by over 0.3 Å. Any band still running 120 minutes into the search is stopped, and so is any relaxation at 180 minutes.", "Fixed settings of the denser bands in PET-OMat: up to 12 hops that still have no saddle, and may decide the easiest path or the barrier that was asked for, get such bands from two starts, and keep the lower. Those have 7 to 35 images between their ends, whatever number the run has set, and springs of 5 eV/Å². FIRE moves them whole for up to 250 steps, and only then do their top images climb, by BFGS. They are given up 220 minutes into the search, and in this potential the search's other two limits on time are 180 minutes longer than usual.", "Fixed settings of DFT's correction of a hop: it takes up to 10 quasi-Newton steps, which start from the potential's force constants and move no atom over 0.2 Å. They end once the next is predicted to change the energy by under 0.02 eV, or 0.06 after the last that is allowed, and that change is added. A saddle whose first forces reach 0.15 eV/Å (rms) is also tested by a step off it, if any step is left."], "caution": "The crystal's structure or ground state is in some doubt; see the notes after the results.", "structure": {"cell": {"a": 4.866, "c": 23.522}, "sites": [["La", "3a", 0, 0, 0], ["Mg", "6c", 0, 0, 0.1451], ["Ni", "3b", 0, 0, 0.5], ["Ni", "6c", 0, 0, 0.3337], ["Ni", "18h", 0.1652, 0.8348, 0.248]], "relaxed_in": "r²SCAN", "starting_structure": "a measured one from the Crystallography Open Database"}, "values": {"barrier_eV": 1.64, "path_crosses_the_crystal": "in the ab plane", "hops_calculated_in_DFT": [{"between": "Ni2 and Ni3", "length_Å": 2.45, "direction": "along ⟨2 −2 1⟩", "saddle_above_the_lowest_form_eV": 1.59}, {"between": "Ni2 and Ni3", "length_Å": 2.45, "direction": "along ⟨−2 2 1⟩", "saddle_above_the_lowest_form_eV": 1.64}, {"between": "Ni2 and Ni2", "length_Å": 2.81, "direction": "along ⟨1 −1 0⟩", "saddle_above_the_lowest_form_eV": 1.79}], "neighbours_of_the_moving_atom": {"at_the_limiting_saddle": "4 Ni at 2.33 to 2.72 Å and 2 La at 2.67 Å", "nearest_other_atom_there": "Ni at 3.21 Å", "nearest_Ni_there_had_they_not_moved": "2.19 to 2.84 Å", "nearest_Ni_when_it_is_on_its_lattice_site": "7 at 2.38 to 2.45 Å"}, "size_correction_in_the_barrier_eV": 0.01, "by_the_learned_potential_alone": {"barrier_eV": 1.6, "energies_along_the_limiting_hop_without_size_correction_eV": [0.0, 0.37, 1.16, 1.59, 1.47, 1.18, 1.01], "limiting_hop_bows_by_Å": 0.2}}, "ground_state": {"method": "r²SCAN", "program": "dft", "energy_above_hull_meV_per_atom": 8, "magnetic_order": "ferromagnetic"}, "notes_on_the_results": {"notes": ["The potential's own figures, the neighbours at the saddle and the size corrections come from structures that the learned potential PET-OMat relaxed and DFT didn't. The potential was trained on PBE.", "As the potential relaxes it, without DFT, the vacancy is lowest at Ni2. It is 1.04 eV higher at Ni3 and 1.04 eV higher at Ni1.", "For the lowest vacancy, the limiting saddle and 1 of the other saddles, DFT's energy is that of a structure which the potential relaxed and DFT didn't, since DFT's forces on it were already small. Only hops between Ni's own sites were tried, though in an alloy a path through another element's may be lower.", "The supercell's net moment is 12.4 μB with the vacancy at rest, and 12.2 at the saddle, where the moving Ni has 0.4. Each was started from one pattern of spins, and other states of the spins or orbitals, which weren't searched, could shift the barrier.", "On the potential's vacancy and saddle, r²SCAN found forces of 0.06 eV/Å (rms), for which the change from relaxing, under 0.02 eV, was only estimated.", "Of 6 candidate hops, the potential has a finished band for each. With no correction for the cell's size, it has the limiting hop's top at 1.59 eV. The lowest hops that this calculation left to the potential are one from Ni3 to Ni1, of 2.38 Å along ⟨−2 2 1⟩, with its top at 1.78 eV; one from Ni3 to Ni3, of 2.41 Å along a, at 1.99 eV; one from Ni3 to Ni3, of 2.45 Å along a, at 2.15 eV.", "Joining hops into one network in all three directions takes 1.95 eV, by a calculation that rests partly on structures which only the potential relaxed.", "In the supercell the potential has 1.59 eV for the saddle that limits its own easiest path, and on the same structures, with no atom moved, a second potential, MACE-MPA-0, has 1.56 eV.", "The remaining notes are on the crystal's structure and ground state.", "DFT often gives a metal weak moments that the real one lacks, so this one's may not be real."]}, "run_times": {"this_property": ["The learned potential PET-OMat, relaxations and nudged elastic bands for a vacancy's hops, then single points of the smaller cell in MACE-MPA-0 (47 atoms, at least 6 paths, minima and saddles relaxed again with 287 atoms): 2.4 min on 16 vCPUs (AMD EPYC).", "The learned potential PET-OMat, finite-difference Hessian to precondition DFT's steps, 4 runs (47 atoms): 24 to 38 s each on 4 vCPUs, summing to 1.8 min.", "r²SCAN single point, 5 runs (47 atoms, 108 k-points, spin-polarised): 86 s to 5.9 min each on 16 vCPUs, summing to 16 min.", "Together these used 4.9 vCPU-hours."]}}